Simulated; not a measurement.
{"formula": "Sc4Pd3Sn", "space_group": "R-3m", "property": "optical response and colour of a metal", "method": {"name": "r²SCAN", "program": "dft", "known_error": "In our tests on 21 metals, its reflectance near 633 nm missed the measured one by 4 percentage points in the median, but by 19 to 28 in copper, TiN and AuAl₂, and in an earlier test by 38 in VN."}, "notes": ["The spectrum is that of independent particles, without local fields or spin–orbit coupling. The free electrons' damping isn't calculated, but taken as 0.1 eV. The transitions between bands are smeared by 0.1 eV, and their lifetimes, which would smooth peaks and dips, are left out.", "A reflectance is a flat surface's at normal incidence, and the colour is that of its mirror reflection in daylight. They and ε are means over polarisations. The film is free-standing and has that mean ε, and the sunlight is AM1.5G. The sphere is far smaller than the wavelength, and a value for a range is a mean over photon energy.", "The lowest plasmon is taken as the first energy at which ε₁ rises through zero with an ε₂ under 2, or under 5 if that zero is sharp. The strongest peak of energy loss can lie far higher. Over 8 eV ε₁ often grazes zero, so the plasmon can be many eV wide, and another zero could have counted. Its energy hasn't been tested against measurement."], "structure": {"cell": {"a": 4.753, "c": 23.303}, "sites": [["Sc", "6c", 0, 0, 0.1176], ["Sc", "6c", 0, 0, 0.3695], ["Pd", "3a", 0, 0, 0], ["Pd", "6c", 0, 0, 0.2435], ["Sn", "3b", 0, 0, 0.5]], "relaxed_in": "r²SCAN", "starting_structure": "a calculated one from the Alexandria database"}, "values": {"unscreened_plasma_energy_of_free_electrons_eV": 4.22, "least_unscreened_plasma_energy_over_polarisations_eV": 3.67, "polarisation_of_plasmon_and_onset": "across c", "lowest_plasmon_eV": 12.62, "interband_onset_eV": null, "reflectance_percent": {"450 nm": 35, "550 nm": 38, "633 nm": 46, "650 nm": 47}, "permittivity_at_633_nm": {"ε1": -1.6, "ε2": 9.6}, "interband_ε2": {"0.5 eV": 46, "0.75 eV": 44, "1 eV": 27, "1.25 eV": 18, "1.5 eV": 14, "2 eV": 9.3, "3 eV": 7.0, "5 eV": 12}, "plasmonic_quality_−ε1/ε2_at_633_nm": 0.17, "colour_CIELAB": {"L*": 69, "a*": 4, "b*": 6, "C*": 8}, "sunlight_absorbed_by_an_opaque_piece_percent": 44, "daylight_through_a_10_nm_film_percent": 44, "width_of_hyperbolic_range_eV": 0.0, "absorption_of_a_small_sphere_in_water_um2_per_um3": {"400 to 700 nm": 23, "700 to 1350 nm": 7.8}, "mean_interband_ε2_from_800_to_2500_nm": 28}, "ground_state": {"method": "r²SCAN", "program": "dft", "energy_above_hull_meV_per_atom": 38, "magnetic_order": "none"}, "notes_on_the_results": {"notes": ["The free electrons' plasma energy is 4.22 eV (4.5 across c and 3.7 along c). The plasmon is given for light polarised across c, where the crystal conducts best. That polarisation's ε₁ first rises through zero at 2.19 eV, but with an ε₂ of 7.8 that is too damped to count as a plasmon. The lowest zero that is sharp, or has little loss, is the plasmon at 12.62 eV.", "Up to 8 eV, the mean ε₂ of the transitions between bands has a local peak of 15 at 4.6 eV. For light polarised across c, the ε₂ of the transitions between bands is already over 1 at 0.3 eV, the lowest energy that is looked at, so no onset is given. A clear window, in which it stays under 1 just above the plasmon, is looked for only where the plasmon lies under 5 eV.", "Between 0.5 and 5 eV, a small sphere of it in water absorbs with its most prominent peak at 2.84 eV, where its cross-section for each volume is 26 μm² per μm³ and ε is 2.1 + 7.2i. By 5 eV that cross-section has risen further, to 44. The sphere's plasmon needs ε₁ near −3.5 and a small ε₂."]}, "run_times": {"this_property": ["r²SCAN single point with independent-particle optics (8 atoms, 500 k-points, 137 bands, k·p interpolation between the k-points): 91 s on 4 vCPUs (AMD EPYC)."]}}